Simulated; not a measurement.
{"formula": "SrYGa3O7", "space_group": "Cmm2", "property": "Seebeck coefficient against doping and temperature", "of": {"carriers": "holes"}, "method": {"name": "Boltzmann equation at a constant relaxation time, on r²SCAN's bands with spin–orbit coupling", "program": "The DFT code and BoltzTraP2 26.3.1", "known_error": "In our only tests with gaps over 1 eV in r²SCAN, on three oxides and TiCoSb, whose gaps reach 2.2 eV, it fell short of all 14 measured coefficients, typically by a third."}, "notes": ["BoltzTraP2 interpolated the bands from 98 k-points that symmetry leaves distinct, and misses further points near the edges by about 2 meV.", "Each mass is that of one parabolic band with as many holes and the same conductivity or Seebeck coefficient.", "The values without an axis are for grains of all orientations side by side.", "While one sign of carrier conducts, the coefficient depends on how the relaxation time changes with energy, and not on its length. The second set of values has scattering in proportion to the density of states, which in doped crystals missed measurements by more, nearly always falling short, and sometimes had the wrong sign.", "Doping only moves the Fermi level in the static crystal's bands, which is crude at 10²¹ per cm³. Phonon drag and polarons are left out, and whether the crystal can be so doped or so heated isn't calculated.", "The remaining notes are on the crystal's structure and ground state.", "The gap in r²SCAN is typically 20 to 30% too narrow, by our tests."], "caution": "Some of these results are doubtful; see the notes after them.", "values": {"net_doping_per_cm3": [1e+18, 1e+19, 1e+20, 1e+21], "seebeck_coefficient_microvolt_per_K": {"300 K": [724, 526, 330, 145], "600 K": [791, 593, 395, 198], "900 K": [830, 631, 433, 235]}, "seebeck_coefficient_with_scattering_by_density_of_states_microvolt_per_K": {"300 K": [622, 425, 234, 86], "600 K": [738, 540, 343, 156], "900 K": [792, 594, 396, 202]}, "seebeck_coefficient_by_axis_microvolt_per_K": {"a": {"300 K": [748, 550, 353, 162], "600 K": [810, 612, 413, 216], "900 K": [841, 643, 444, 246]}, "b": {"300 K": [712, 514, 318, 135], "600 K": [777, 579, 380, 182], "900 K": [814, 616, 417, 219]}, "c": {"300 K": [731, 533, 337, 147], "600 K": [804, 606, 408, 212], "900 K": [860, 662, 464, 269]}}, "conductivity_over_relaxation_time_1e18_per_ohm_m_s": {"300 K": [0.0063, 0.063, 0.62, 5.2], "600 K": [0.0038, 0.038, 0.37, 3.4], "900 K": [0.0026, 0.026, 0.26, 2.4]}, "conductivity_over_relaxation_time_by_axis_1e18_per_ohm_m_s": {"a": {"300 K": [0.0054, 0.054, 0.54, 4.9], "600 K": [0.0038, 0.038, 0.38, 3.6], "900 K": [0.0029, 0.029, 0.29, 2.7]}, "b": {"300 K": [0.012, 0.12, 1.1, 9.0], "600 K": [0.0062, 0.062, 0.61, 5.4], "900 K": [0.0041, 0.041, 0.4, 3.7]}, "c": {"300 K": [0.002, 0.02, 0.19, 1.7], "600 K": [0.0012, 0.012, 0.12, 1.1], "900 K": [0.00096, 0.0096, 0.096, 0.91]}}, "fermi_level_below_the_valence_band_top_eV": {"300 K": [-0.15, -0.09, -0.03, 0.04], "600 K": [-0.37, -0.25, -0.13, -0.01], "900 K": [-0.61, -0.44, -0.26, -0.07]}, "conductivity_mass_in_electron_masses": {"300 K": [4.5, 4.5, 4.6, 5.5], "600 K": [7.5, 7.5, 7.6, 8.4], "900 K": [11, 11, 11, 12]}, "seebeck_mass_in_electron_masses": {"300 K": [6.0, 6.0, 6.0, 5.8], "600 K": [5.0, 5.0, 5.0, 4.7], "900 K": [4.5, 4.5, 4.5, 4.3]}, "highest_power_factor_over_relaxation_time_1e10_W_per_m_K2_s": {"300 K": 11, "600 K": 13, "900 K": 13}, "doping_at_that_power_factor_per_cm3": {"300 K": 7e+20, "600 K": 1e+21, "900 K": 1e+21}, "seebeck_coefficient_at_that_power_factor_microvolt_per_K": {"300 K": 178, "600 K": 198, "900 K": 235}, "gap_of_these_bands_eV": 3.91}, "structure": {"cell": {"a": 11.073, "b": 11.364, "c": 5.239}, "sites": [["Sr", "4e", 0, 0.1617, 0], ["Y", "4d", 0.341, 0, 0.0263], ["Ga", "4c", 0.25, 0.25, 0.4991], ["Ga", "4d", 0.1512, 0, 0.4743], ["Ga", "4e", 0, 0.3602, 0.5438], ["O", "2a", 0, 0, 0.3374], ["O", "2b", 0, 0.5, 0.7273], ["O", "4d", 0.1614, 0, 0.8153], ["O", "4e", 0, 0.3762, 0.2001], ["O", "8f", 0.1265, 0.2899, 0.7108], ["O", "8f", 0.2239, 0.1216, 0.2901]], "relaxed_in": "r²SCAN", "starting_structure": "a calculated one from the Materials Project"}, "ground_state": {"method": "r²SCAN", "program": "dft", "energy_above_hull_meV_per_atom": 30, "magnetic_order": "none"}, "notes_on_the_results": {"notes": ["The bands have a gap of 3.91 eV, against a gap of 3.92 eV without spin–orbit coupling.", "Within 0.3 eV of their top, the valence bands have maxima at Γ (one valley), at Γ (one valley, 0.03 eV lower), at the zone-boundary point k = (0, 1, 0) (one valley, 0.03 eV lower), at the zone-boundary point k = (0, 1, 0.5) (one valley, 0.14 eV lower) and further off at other points. Here k is in the reciprocal axes of the conventional cell. Valleys with a barrier of under 15 meV between them count as one.", "The highest power factor is sought among the dopings of 10¹⁷ to 10²¹ per cm³ that give the coefficient the carriers' own sign, and leave the Fermi level within 0.5 eV of the gap. At 600 and 900 K it is still rising at one of those limits."]}, "run_times": {"this_property": ["r²SCAN+SOC single point with band energies, 3 runs (24 atoms, 24 k-points): from 58 s (bands at 33 k-points) to 1.9 min (bands at 70 k-points) on 16 vCPUs (Intel Xeon), summing to 3.8 min.", "BoltzTraP2, band interpolation and Boltzmann transport (24 atoms, 38 bands, 98 irreducible k-points): 6 s on 4 vCPUs (Intel Xeon).", "BoltzTraP2, band interpolation and search for valleys (24 atoms, 38 bands, 98 irreducible k-points): 2 s on 4 vCPUs (Intel Xeon).", "Together these used 61 vCPU-minutes."]}}